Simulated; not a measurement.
{"formula": "RbK2AgF4", "space_group": "Cmcm", "property": "spin–orbit splittings at the band edges", "method": {"name": "r²SCAN with spin–orbit coupling", "program": "dft", "known_error": "In our tests on 11 semiconductors with no atom heavier than tellurium, r²SCAN's split-off energies were typically 5% under the measured ones (in Carrier and Wei, arXiv:cond-mat/0403409), while its gaps are usually too narrow, and its spin splittings have had only one test against measurement (Sakano et al., arXiv:1205.3005)."}, "notes": ["The bands, and so the gap, were made self-consistent with spin–orbit coupling, with no atom moved.", "The crystal has an inversion, which with time reversal keeps every level twofold, so no band's spins are split.", "Coordinates of k are in the reciprocal axes of the conventional cell.", "The remaining notes are on the crystal's structure and ground state.", "r²SCAN puts Cu's and Ag's filled d levels too high, so such a compound's gap is typically 1 to 2 eV too narrow, and can close."], "values": {"r²SCAN_gap_without_the_coupling_eV": 3.16, "r²SCAN_gap_with_the_coupling_eV": 3.08, "valence_top_at": "near k = (0.04, 0.96, 0)", "conduction_bottom_at": "Γ", "valence_spin_splitting_meV": 0, "valence_spin_splitting_coefficient_α_eV_Å": 0, "conduction_spin_splitting_meV": 0, "conduction_spin_splitting_coefficient_α_eV_Å": 0}, "structure": {"cell": {"a": 3.806, "b": 12.881, "c": 12.827}, "sites": [["Rb", "4c", 0, 0.1279, 0.25], ["K", "8f", 0, 0.3722, 0.0426], ["Ag", "4c", 0, 0.865, 0.25], ["F", "4a", 0, 0, 0], ["F", "4c", 0, 0.4649, 0.25], ["F", "8f", 0, 0.2585, 0.6222]], "relaxed_in": "r²SCAN", "starting_structure": "a calculated one from the Alexandria database"}, "ground_state": {"method": "r²SCAN", "program": "dft", "energy_above_hull_meV_per_atom": 58, "magnetic_order": "none"}, "notes_on_the_results": {"notes": ["Without the coupling, neither edge is a threefold level that lies clear of the other bands, so no split-off energy is given."]}, "run_times": {"this_property": ["r²SCAN+SOC single point with band energies (16 atoms, 40 k-points, with a search for the band edges over many further k-points): 20 s on 16 vCPUs (Intel Xeon)."]}}